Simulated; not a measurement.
{"formula": "TiNbCu4", "space_group": "Immm", "property": "optical response and colour of a metal", "method": {"name": "r²SCAN", "program": "dft", "known_error": "In our tests on 21 metals, its reflectance near 633 nm missed the measured one by 4 percentage points in the median, but by 19 to 28 in copper, TiN and AuAl₂, and in an earlier test by 38 in VN."}, "notes": ["The spectrum is that of independent particles, without local fields or spin–orbit coupling. The free electrons' damping isn't calculated, but taken as 0.1 eV. The transitions between bands are smeared by 0.1 eV, and their lifetimes, which would smooth peaks and dips, are left out.", "A reflectance is a flat surface's at normal incidence, and the colour is that of its mirror reflection in daylight. They and ε are means over polarisations. The film is free-standing and has that mean ε, and the sunlight is AM1.5G. The sphere is far smaller than the wavelength, and a value for a range is a mean over photon energy.", "r²SCAN puts the filled d bands of Cu too high, so any transitions from them begin too low, in a true metal by some tenths of an eV.", "The lowest plasmon is taken as the first energy at which ε₁ rises through zero with an ε₂ under 2, or under 5 if that zero is sharp. The strongest peak of energy loss can lie far higher. Over 8 eV ε₁ often grazes zero, so the plasmon can be many eV wide, and another zero could have counted. Its energy hasn't been tested against measurement."], "values": {"unscreened_plasma_energy_of_free_electrons_eV": 4.48, "least_unscreened_plasma_energy_over_polarisations_eV": 3.44, "polarisation_of_plasmon_and_onset": "along b", "lowest_plasmon_eV": 14.87, "interband_onset_eV": null, "reflectance_percent": {"450 nm": 57, "550 nm": 69, "633 nm": 65, "650 nm": 65}, "permittivity_at_633_nm": {"ε1": -5.0, "ε2": 43}, "interband_ε2": {"0.5 eV": 28, "0.75 eV": 21, "1 eV": 21, "1.25 eV": 32, "1.5 eV": 44, "2 eV": 42, "3 eV": 14, "5 eV": 8.2}, "plasmonic_quality_−ε1/ε2_at_633_nm": 0.12, "colour_CIELAB": {"L*": 85, "a*": -4, "b*": 8, "C*": 9}, "sunlight_absorbed_by_an_opaque_piece_percent": 38, "daylight_through_a_10_nm_film_percent": 12, "width_of_hyperbolic_range_eV": 0.0, "absorption_of_a_small_sphere_in_water_um2_per_um3": {"400 to 700 nm": 12, "700 to 1350 nm": 3.0}, "mean_interband_ε2_from_800_to_2500_nm": 28}, "structure": {"cell": {"a": 4.245, "b": 5.078, "c": 7.363}, "sites": [["Ti", "2a", 0, 0, 0], ["Nb", "2d", 0.5, 0, 0.5], ["Cu", "8l", 0, 0.2507, 0.3333]], "relaxed_in": "r²SCAN", "starting_structure": "a calculated one from the Alexandria database"}, "ground_state": {"method": "r²SCAN", "program": "dft", "energy_above_hull_meV_per_atom": 5, "magnetic_order": "none"}, "notes_on_the_results": {"notes": ["The free electrons' plasma energy is 4.48 eV (3.5 along a, 6.0 along b and 3.4 along c). The plasmon is given for light polarised along b, where the crystal conducts best. That polarisation's ε₁ first rises through zero at 0.94 eV, but with an ε₂ of 18 that is too damped to count as a plasmon. The lowest zero that is sharp, or has little loss, is the plasmon at 14.87 eV.", "Up to 8 eV, the mean ε₂ of the transitions between bands has a local peak of 49 at 1.7 eV. For light polarised along b, the ε₂ of the transitions between bands is already over 1 at 0.3 eV, the lowest energy that is looked at, so no onset is given. A clear window, in which it stays under 1 just above the plasmon, is looked for only where the plasmon lies under 5 eV.", "At 633 nm, by axis, ε is −1.7 + 28i along a, −11 + 72i along b and −2.6 + 29i along c. Depending on the polarisation, it reflects 60% along a, 74% along b and 61% along c, a contrast of 14 points.", "The absorption of a small sphere of it in water has no strong, clear peak between 0.5 and 5 eV, but rises to 58 μm² per μm³ by 5 eV. The sphere's plasmon needs ε₁ near −3.5 and a small ε₂.", "From 6.97 eV to 7.38 eV, ε₁ is negative for one polarisation and positive for another, and that is the widest of several such stretches. But to count as hyperbolic it has to be larger in size than ε₂ in both, and no such range is 0.05 eV wide. Within that stretch it comes nearest at 7.20 eV, where ε is 0.03 + 6.2i along a, −3.8 + 3.9i along b and 0.36 + 5.7i along c."]}, "run_times": {"this_property": ["r²SCAN single point with independent-particle optics (6 atoms, 720 k-points, 180-point k-mesh for the optics, 87 bands, k·p interpolation between the k-points): 72 s on 4 vCPUs (AMD EPYC)."]}}